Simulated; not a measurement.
{"formula": "Sr5V3O12Br", "space_group": "P6_3/m", "property": "refractive index and optical absorption", "method": {"name": "r²SCAN by independent particles, moved to HSE06's gap, without excitons, local fields, phonons or spin–orbit coupling", "program": "dft", "known_error": "In our tests on 54 crystals with direct gaps over 1.2 eV, it missed the refractive index measured below the gap by 3% on average, while Abbe numbers were about a quarter too high, and absorption near the edge was often only half the measured."}, "notes": ["The onsets share the error of HSE06's gap. In our tests on 35 oxides of early transition metals to which it gave over 4 eV, HSE06's gap was always wider than the measured one, mostly an edge of absorption, by 1.0 eV on average.", "The remaining notes are on the crystal's structure and ground state.", "In our tests on thirteen oxides of pentavalent V, the gap in r²SCAN was from 13% narrower than the measured one to 30% wider, and more often wider."], "values": {"refractive_index_at_long_wavelengths": 1.9, "electronic_permittivity": 3.6, "refractive_index_at_589_nm": 1.94, "birefringence_at_long_wavelengths": 0.005, "birefringence_at_589_nm": 0.005, "abbe_number": 31, "onset_of_direct_absorption_at_1_per_μm_eV": 5.34, "onset_above_band_gap_eV": 0.07, "onset_of_direct_absorption_at_10_per_μm_eV": 5.45, "direct_absorption_at_589_nm_per_μm": 0, "efficiency_of_an_ideal_solar_cell_0.5_μm_thick_by_direct_absorption_percent": 0.0}, "structure": {"cell": {"a": 10.353, "c": 7.271}, "sites": [["Sr", "4f", "1/3", "2/3", 0.0035], ["Sr", "6h", 0.2611, 0.005, 0.25], ["V", "6h", 0.4103, 0.3744, 0.25], ["O", "6h", 0.1531, 0.6598, 0.25], ["O", "6h", 0.532, 0.1343, 0.25], ["O", "12i", 0.0964, 0.3568, 0.5627], ["Br", "2b", 0, 0, 0]], "relaxed_in": "r²SCAN", "starting_structure": "a calculated one from the Materials Project"}, "ground_state": {"method": "r²SCAN", "program": "dft", "energy_above_hull_meV_per_atom": 0, "magnetic_order": "none"}, "notes_on_the_results": {"notes": ["Every transition is moved up by 1.02 eV, which makes the least direct gap 5.28 eV, as in HSE06. That is also its band gap, to within 0.02 eV.", "The transition across r²SCAN's least direct gap, at Γ, is forbidden or nearly so: its Kane energy 2|p|²/m is under 0.01 eV. The first transition at that point whose mean Kane energy is 1 eV or more lies 0.22 eV higher.", "The polarisations' onsets lie close together: their spread, from where one reaches 1 per μm to where all do, is 0.01 eV.", "Up to 12 eV, the mean ε₂, smoothed by 0.1 eV, has peaks of 5.0 at 5.8 eV, 4.1 at 7.2 eV, 6.3 at 8.8 eV and 4.8 at 9.4 eV."]}, "run_times": {"this_property": ["HSE06 single point with band energies (42 atoms, 12 k-points, bands at 5 k-points): 73 s on 16 vCPUs (AMD EPYC).", "r²SCAN single point with independent-particle optics (42 atoms, 36 k-points, 386 bands, k·p interpolation between the k-points): 73 s on 16 vCPUs (AMD EPYC).", "r²SCAN single point with independent-particle optics (42 atoms, 36 k-points, 1 k-point for the optics, 157 empty bands): 26 s on 16 vCPUs (AMD EPYC).", "Together these used 46 vCPU-minutes."]}}